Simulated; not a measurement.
{"formula": "AgGa3(BO3)4", "space_group": "R32", "property": "plasma frequency and Fermi velocity", "method": {"name": "r²SCAN", "program": "The DFT code and BoltzTraP2 26.3.1", "known_error": "In our tests on 28 metals, its plasma frequencies missed the measured ones by 13% in the median and were mostly too high, most of all in the magnets Fe and FeSn, at 1.7 and 2.6 times the measured."}, "notes": ["BoltzTraP2 interpolated the bands from 358 irreducible k-points. The sums over the Fermi surface are at 300 K, without spin–orbit coupling. The plasma frequency is Drude's, unscreened. All electrons are taken to have one mean free path λ, which isn't calculated. Correlations that make electrons heavier are left out.", "These are the figures of the magnetic order that is given, and can change much with that order.", "The remaining notes are on the crystal's structure and ground state.", "Without a U, r²SCAN can turn an insulating oxide or halide with moments into a metal.", "r²SCAN can give a metal moments that are too large, or that the real one lacks, and can choose the wrong order."], "caution": "Some of these results are doubtful; see the notes after them.", "structure": {"cell": {"a": 9.453, "c": 7.402}, "sites": [["Ag", "3a", 0, 0, 0], ["Ga", "9d", 0.5539, 0, 0], ["B", "3b", 0, 0, 0.5], ["B", "9e", 0.4479, 0, 0.5], ["O", "9e", 0.592, 0, 0.5], ["O", "9e", 0.8547, 0, 0.5], ["O", "18f", 0.0293, 0.2175, 0.182]], "relaxed_in": "r²SCAN", "starting_structure": "a calculated one from the Alexandria database"}, "values": {"plasma_frequency_eV": 0.53, "rms_fermi_velocity_1e5_m_per_s": 1.02, "resistivity_times_mean_free_path_1e-16_ohm_m2": 200, "lowest_plasma_frequency_eV": 0.44, "highest_plasma_frequency_eV": 0.67, "resistivity_times_mean_free_path_along_best_axis_1e-16_ohm_m2": 133, "resistivity_times_mean_free_path_along_worst_axis_1e-16_ohm_m2": 266, "spin_polarisation_of_current_percent": -100}, "ground_state": {"method": "r²SCAN", "program": "dft", "energy_above_hull_meV_per_atom": 86, "magnetic_order": "ferromagnetic"}, "notes_on_the_results": {"notes": ["The plasma frequency is 0.44 eV in the ab plane and 0.67 along c, with a root mean square of 0.53.", "The resistivity times λ is 266 × 10⁻¹⁶ Ω m² in the ab plane and 133 along c, with a harmonic mean of 200.", "The mean plasma frequency is 0.01 eV for the majority spin and 0.53 eV for the minority spin, which add in squares. In these sums the two spins have 0.00 and 0.10 states per eV and atom. With one relaxation time, the current's spin polarisation is 100%, in favour of the minority spin.", "In this method it has few carriers, whose number rests on a slight overlap of the bands, so these figures are only rough."]}, "run_times": {"this_property": ["r²SCAN single point with band energies, 5 runs (20 atoms, 540 k-points, spin-polarised): from 33 s (bands at 55 k-points) to 76 s (bands at 320 k-points) on 16 vCPUs (AMD EPYC), summing to 4.8 min.", "BoltzTraP2, band interpolation and Boltzmann transport, 3 runs (20 atoms): from 3 s (9 bands, 55 irreducible k-points) to 5 s (10 bands, 358 irreducible k-points) on 4 vCPUs (AMD EPYC), summing to 11 s.", "Together these used 78 vCPU-minutes."]}}